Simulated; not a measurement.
{"formula": "Y2AuAl", "space_group": "Amm2", "property": "electric field gradients and quadrupole couplings", "method": {"name": "r²SCAN", "program": "dft", "known_error": "These runs use's own PAW data, which differ from the ground state's."}, "notes": ["The gradients are for atoms at rest. Vzz is the tensor's principal value of largest size. A coupling is the size of eQVzz/h, for the isotope's tabulated quadrupole moment Q (Stone, IAEA, INDC(NDS)-0833, 2021). A site's number counts its element's sites in the structure's order.", "Spin–orbit coupling is left out, which can move the gradients at and beside Au. In our tests it moved some heavy elements' by next to nothing, and Bi's in Bi₂Se₃ by over half."], "caution": "Some of these results are doubtful; see the notes after them.", "values": {"sites": {"Y1": {"Vzz_1e21_V_per_m2": 1.75, "asymmetry": 0.73}, "Y2": {"Vzz_1e21_V_per_m2": -0.95, "asymmetry": 0.99}, "Au": {"Vzz_1e21_V_per_m2": 32.5, "asymmetry": 0.03, "Vzz_axis": "along b", "isotope": "197Au", "quadrupole_coupling_size_MHz": 430, "highest_NQR_line_MHz": 215}, "Al": {"Vzz_1e21_V_per_m2": 2.08, "asymmetry": 0.31, "isotope": "27Al", "quadrupole_coupling_size_MHz": 7.38, "highest_NQR_line_MHz": 2.17}}}, "structure": {"cell": {"a": 4.469, "b": 3.874, "c": 11.248}, "sites": [["Y", "2a", 0, 0, 0], ["Y", "2b", 0.5, 0, 0.2931], ["Au", "2a", 0, 0, 0.7214], ["Al", "2b", 0.5, 0, 0.5747]], "relaxed_in": "r²SCAN", "starting_structure": "a calculated one from the Alexandria database"}, "ground_state": {"method": "r²SCAN", "program": "dft", "energy_above_hull_meV_per_atom": 30, "magnetic_order": "none"}, "notes_on_the_results": {"notes": ["By Löwdin's projections in the DFT code, Au's d orbitals hold 9.54 electrons, and dxy + dx²−y² − (dxz + dyz)/2 − dz² is −0.04, with z along the axis of Vzz. These counts move charge from anions to cations, so they compare only between sites with like neighbours, and to about 0.03 electron. A positive imbalance makes Vzz more positive, but uneven p orbitals, which aren't counted, often outweigh it.", "The gradient at Au is less sure than the known error says. Those of linear gold(I) were 11 to 38% too small, and those of square-planar gold(III) up to 1.9 mm/s off, most of all where the measured one is near zero.", "At Y1, Y2 and Al, a coarser mesh of k-points may change the gradient by up to a quarter, or by 0.04 × 10²¹ V/m² where it is small.", "Where the asymmetry is near 1, Vzz's sign and axis say little."]}, "run_times": {"this_property": ["r²SCAN single point with electric field gradients (4 atoms, 10,200 k-points): 5.5 min on 4 vCPUs (Intel Xeon).", "r²SCAN single point with electric field gradients on a coarser k-mesh as a check (4 atoms, 3,900 k-points): 1.8 min on 4 vCPUs (Intel Xeon).", "r²SCAN single point (4 atoms, 2,160 k-points): 46 s on 4 vCPUs (AMD EPYC).", "Together these used 32 vCPU-minutes."]}}